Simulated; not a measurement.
{"formula": "Sc5CSe4", "space_group": "I4/m", "property": "Bader charges", "method": {"name": "r²SCAN, with Bader's analysis of the density", "program": "our DFT code", "known_error": "In our tests on over 100 crystals, our DFT code's and VASP's mean charges of an element differed by 0.01 e in the median, and by about 0.3 e at most, in perchlorates, where our DFT code's match a calculation with all the electrons."}, "notes": ["A Bader charge is not an oxidation state: in a salt it's usually smaller, and in an alloy it also counts how the atoms share the space.", "Our own script averages the atoms' charges, and gives any maximum of the density on a bond between two like atoms of a non-metal or metalloid to those atoms.", "Electrons between the atoms, as in an electride, count as an atom's unless the density has a maximum there."], "caution": "The crystal's structure or ground state is in some doubt; see the notes after the results.", "structure": {"cell": {"a": 8.472, "c": 5.314}, "sites": [["Sc", "2a", 0, 0, 0], ["Sc", "8h", 0.248, 0.4133, 0], ["C", "2b", 0, 0, 0.5], ["Se", "8h", 0.0941, 0.6955, 0]], "relaxed_in": "r²SCAN", "starting_structure": "a calculated one from the Open Quantum Materials Database"}, "values": {"mean_charges_e": {"Sc": 1.63, "C": -2.33, "Se": -1.45}, "mean_basin_volumes_Å3": {"Sc": 11.1, "C": 20.4, "Se": 28.7}}, "ground_state": {"method": "r²SCAN", "program": "our DFT code", "energy_above_hull_meV_per_atom": 30, "magnetic_order": "ferromagnetic", "kind_of_order_is_decided_in_this_method": false}, "notes_on_the_results": {"notes": ["The remaining notes are on the crystal's structure and ground state.", "The magnetic order is undecided, since the lowest states are too close to rank with confidence. DFT often gives a metal weak moments that the real one lacks, so this one's may not be real."]}, "run_times": {"this_property": ["Our DFT code, r²SCAN single point with Bader charges (10 atoms, 500 k-points, spin-polarised): 18 s on 16 vCPUs (AMD EPYC)."]}}